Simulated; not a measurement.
{"formula": "NiV2O6", "space_group": "Pbcn", "property": "electric field gradients and quadrupole couplings", "method": {"name": "r²SCAN+U (U = 2.4 eV on Ni and 1 eV on V)", "program": "our DFT code", "known_error": "In our tests on 74 crystals, none a known magnet or with a U, 83 quadrupole couplings lay typically 10% from the measured ones, but small ones can be far off, and in four salts with nearly degenerate d orbitals Fe's Mössbauer splittings were mostly 1.6 to 3 times too large."}, "notes": ["The gradients are for atoms at rest. Vzz is the tensor's principal value of largest size. A coupling is the size of eQVzz/h, for the isotope's tabulated quadrupole moment Q (Stone, IAEA, INDC(NDS)-0833, 2021). A site's number counts its element's sites in the structure's order.", "The gradient at Ni is less sure than the known error says. In our repeats of gradients over 0.3 × 10²¹ V/m² that passed our other checks, our DFT code's and VASP's sizes differed by over a quarter at 17 of 48 sites of Ni and 12 of 44 of Ir, against 4% of all others.", "The gradients are those of the magnetic state, whose order, uneven filling of the orbitals or slight distortion can give a site a gradient or an asymmetry that the structure's symmetry forbids. Where it makes a site's atoms differ, the largest is given. An NQR line leaves out the hyperfine field of that order, which would split it.", "The remaining notes are on the crystal's structure and ground state.", "In our tests on oxides of divalent Mn or Ni, the gap in r²SCAN with a U was mostly too narrow, by up to 1.8 eV.", "r²SCAN+U can choose the wrong magnetic order, or give one to a crystal that really has none."], "caution": "Some of these results are doubtful; see the notes after them.", "structure": {"cell": {"a": 13.379, "b": 5.531, "c": 4.788}, "sites": [["Ni", "4c", 0, 0.1625, 0.25], ["V", "8d", 0.1618, 0.3191, 0.7443], ["O", "8d", 0.0829, 0.1254, 0.9003], ["O", "8d", 0.0966, 0.3945, 0.4389], ["O", "8d", 0.2463, 0.3668, 0.0913]], "relaxed_in": "r²SCAN+U (U = 2.4 eV on Ni and 1 eV on V)", "starting_structure": "a calculated one from the Materials Cloud three-dimensional crystals database, as copied in the data set Massive Atomic Diversity"}, "values": {"sites": {"Ni": {"Vzz_1e21_V_per_m2": -1.04, "asymmetry": 0.15, "isotope": "61Ni", "quadrupole_coupling_size_MHz": 4.09, "highest_NQR_line_MHz": 2.05}, "V": {"Vzz_1e21_V_per_m2": 4.43, "asymmetry": 0.26, "Vzz_axis": "at 48° to its shortest bond (to O)", "isotope": "51V", "quadrupole_coupling_size_MHz": 5.58, "highest_NQR_line_MHz": 1.19}, "O1": {"Vzz_1e21_V_per_m2": -2.86, "asymmetry": 0.57, "isotope": "17O", "quadrupole_coupling_size_MHz": 1.77, "highest_NQR_line_MHz": 0.504}, "O2": {"Vzz_1e21_V_per_m2": -3.56, "asymmetry": 0.58, "isotope": "17O", "quadrupole_coupling_size_MHz": 2.2, "highest_NQR_line_MHz": 0.625}, "O3": {"Vzz_1e21_V_per_m2": -3.7, "asymmetry": 0.99, "isotope": "17O", "quadrupole_coupling_size_MHz": 2.29, "highest_NQR_line_MHz": 0.607}}}, "ground_state": {"method": "r²SCAN+U", "program": "our DFT code", "energy_above_hull_meV_per_atom": 7, "magnetic_order": "ferromagnetic", "kind_of_order_is_decided_in_this_method": false}, "notes_on_the_results": {"notes": ["By Löwdin's projections, V's d orbitals hold 3.14 electrons, and dxy + dx²−y² − (dxz + dyz)/2 − dz² is +0.09, with z along the axis of Vzz. These counts move charge from anions to cations, so they compare only between sites with like neighbours, and to about 0.03 electron. A positive imbalance makes Vzz more positive, but uneven p orbitals, which aren't counted, often outweigh it.", "Where the asymmetry is near 1, Vzz's sign and axis say little.", "The remaining notes are on the crystal's structure and ground state.", "The crystal lies 7 meV per atom above another structure of this formula, a measured one (COD 2002496) in space group P-1.", "The magnetic order is undecided, since the lowest states are too close to rank with confidence."]}, "run_times": {"this_property": ["Our DFT code, r²SCAN+U single point with electric field gradients (36 atoms, 120 k-points, spin-polarised): 71 s on 16 vCPUs (Intel Xeon).", "Our DFT code, r²SCAN+U single point (36 atoms, 120 k-points, spin-polarised): 2.5 min on 16 vCPUs (AMD EPYC).", "Together these used 59 vCPU-minutes."]}}